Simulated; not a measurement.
{"property": "adsorption energy", "adsorbate": "ClF3", "adsorbate_name": "chlorine trifluoride", "adsorbate_formula": "ClF3", "surface": "bare TiN(100)", "series": ["Adsorption of fluorinating gases on bare TiN(100), changing the gas", "Adsorption of the compounds MF3 on bare TiN(100), changing the central atom M", "Adsorption of ClF3 on the metals, nitrides and oxides that meet in selective deposition, changing the surface"], "definition": "The energy of the slab with one adsorbate, less those of the relaxed clean slab and the free adsorbate, so that a negative one means binding. It has no zero-point, thermal or spin–orbit term.", "method": "Plane-wave PAW DFT, with a dipole correction and Gaussian smearing of 0.2 eV, extrapolated to none. r²SCAN+rVV10 relaxed the slabs at a cutoff of 570 eV with a shifted 2×2 mesh, and their energies are single points with a Γ-centred 3×3 mesh. rev-vdW-DF2 and vdW-DF2 each relaxed the lowest structure and its references again, with no search of its own (so a looser form may be lower in it) and with the slab scaled to its own lattice, at 510 eV (570 for vdW-DF2). The free adsorbate is in a box, at Γ with 0.01 eV of smearing. The DFT code's cutoffs are the middle of a smooth edge, and its single points have its search for lower electronic states. The slab's runs have no spin.", "slab": "The slab was cut from the bulk crystal, with 4 atomic layers. The lowest 2 are held at the bulk's places. Its cell has 52 Ti and 52 N, and one adsorbate on one side, which is 0.86 per nm².", "search": "The learned potential PET-MAD with D3 and another learned potential proposed poses from 208 starts and 48 further moves. DFT took a few steps in 5 trials, and went on to relax 4. The search was for the whole molecule, and didn't look for its reactions, whose products may lie much lower. Starts were put in contact, so a barrier may lie between the gas and a structure here.", "known_errors": "Against 5 measured energies of small molecules on RuO₂, IrO₂ and TiN, r²SCAN+rVV10 failed our check. It missed them by 0.47 eV on average (41% of their mean), mostly binding too strongly. The other methods' errors in the energies were 31% in rev-vdW-DF2, 17% in vdW-DF2 and 36% in RPBE. None of those adsorbates split or took the slab's atoms. Against the RPA on its own structures, on Cu, Ru, Mo and TiN, r²SCAN+rVV10 bound molecules more strongly by 0.42 eV on average (44%, in 38 cases), and atoms and radicals by 0.45 eV (12%, in 17). rev-vdW-DF2 did so by 21% and 13%. In 70 random cases, two searches that were at least as thorough as this one differed by over 0.05 eV in five (by up to 1.2 eV, or about 50%), and in a sixth only one of them found a minimum with the molecule whole. So a lower structure is missed in a few per cent or more. In 25 cases, 1.3 to 2 times the area moved the energy by 0.02 eV on average (1%), and 0.19 at most. On ten metallic faces two more held layers moved CO's and O's energies by 0.06 eV on average (2%), and by 0.13 at most. ", "outcome": "No start stayed whole when DFT relaxed it, even one that began with no bond to the surface, so there is no value for the whole adsorbate. The rest is for the lowest product of those starts or of the same at other sites, which needn't be the lowest that there is.", "energy_of_that_product_eV": {"r²SCAN+rVV10": -14.13, "rev-vdW-DF2": -12.76, "vdW-DF2": -13.91}, "agreement": "The 3 functionals agree on the sign. They span 1.37 eV, or 10% of r²SCAN+rVV10's value.", "in_r²SCAN+rVV10": {"geometry": {"about": "A bond here is a distance within 0.4 Å of the sum of two covalent radii, or 0.3 Å with H.", "binding": "It is split into Cl (bonded to the surface's Ti) and 3 × F (bonded to the surface's Ti). Within the adsorbate 3 Cl–F bonds opened.", "bonds_to_the_surface": {"adsorbate F (which had bonds to 1 Cl) to surface Ti (which had 5 N among its neighbours)": {"ang": [1.79, 1.79, 1.79], "bond_index_ICOBI": [0.86, 0.86, 0.86]}, "adsorbate Cl (which had bonds to 3 F) to surface Ti (which had 5 N among its neighbours)": {"ang": [2.29], "bond_index_ICOBI": [0.82]}}, "height_of_its_lowest_F_over_the_outermost_N_and_Ti_ang": 2.02, "largest_move_in_the_slab_but_for_H_ang": {"Ti": 0.33}, "shortest_distance_to_its_periodic_images_ang": 6.67}, "rVV10's_term_within_the_whole_eV": -0.22, "bader_charges_e": {"net_on_the_adsorbate's_atoms": -2.6, "at_its_closest_bonds_before_and_after": {"adsorbate F (which had bonds to 1 Cl)": [-0.47, -0.66], "adsorbate Cl (which had bonds to 3 F)": [1.31, -0.64], "surface Ti (which had 5 N among its neighbours)": [1.84, 2.09]}}, "dipole_of_the_free_adsorbate_debye": 0.57, "work_function_clean_and_covered_eV": [2.78, 4.97], "d_band_centre_of_the_clean_site_from_the_fermi_level_eV": {"Ti": 0.83}, "other_relaxed_structures": [{"binding": "It is split into Cl (bonded to the surface's Ti) and 3 × F (bonded to the surface's Ti). Within the adsorbate 3 Cl–F bonds opened.", "energy_from_the_same_zero_eV": -13.78}], "structure": {"about": "In Å, from the slab's nearest atom, with z along the outward normal.", "cell_ang": [[10.77, 0.0, 0.0], [0.0, 10.77, 0.0], [0.0, 0.0, 27.0]], "adsorbate": ["Cl 0.83 -4.16 2.22", "F 0.00 0.00 1.79", "F -4.15 -0.82 1.79", "F -3.33 -4.98 1.79"], "nearest_atoms_of_the_slab": ["Ti 0.00 0.00 0.00", "Ti -3.32 -4.98 0.00", "Ti -4.15 -0.83 0.00", "Ti 0.84 -4.15 -0.06", "N -4.56 1.25 -0.22", "N 2.08 0.41 -0.22", "N -5.40 -5.39 -0.22", "N -2.90 -7.05 -0.22", "N -6.22 -1.25 -0.22", "N -0.42 2.08 -0.22", "N -3.73 -2.90 -0.24", "N -2.07 -0.41 -0.24", "N 0.41 -2.07 -0.25", "N -1.25 -4.56 -0.25", "N 1.24 -6.23 -0.23", "N 2.91 -3.73 -0.23", "Ti -6.62 0.83 -0.33", "Ti -4.98 -7.44 -0.33", "Ti 1.65 2.47 -0.33", "Ti 2.47 -1.66 -0.33", "Ti -2.49 1.64 -0.33", "Ti -0.83 -6.62 -0.33", "Ti -5.79 -3.31 -0.33", "Ti -1.66 -2.49 -0.32"]}}, "as_the_other_functionals_relaxed_it": {"rev-vdW-DF2": {"lattice_longer_by_percent": 0.1, "bond_from_its_F_to_Ti_ang": 1.8}, "vdW-DF2": {"lattice_longer_by_percent": 2.5, "bond_from_its_F_to_Ti_ang": 1.82}}, "orbital_levels_from_the_vacuum_eV": {"about": "An empty level within 1.2 eV of the vacuum is left out.", "r²SCAN+rVV10": {"free_adsorbate": {"highest_filled": -8.42, "lowest_empty": -4.98}}}, "runs_below": "They are those on the slab with its adsorbate, and any that ran out of memory. The references' had like inputs, and are left out with their warnings. The first steps were stopped after six on purpose, which the DFT code can call a failure.", "run_times": ["relaxations with a learned potential, and not DFT (108 atoms): 29 s on one shared H100.", "search for poses with the learned potential PET-MAD-S 1.6.0 and D3 (108 atoms): 843 s on 16 vCPUs (AMD EPYC).", "r²SCAN+rVV10 first steps from several poses in the DFT code, 2 runs (108 atoms): 192 to 680 s each on 8 vCPUs (AMD EPYC).", "r²SCAN+rVV10 relaxation, 3 runs (108 atoms): 186 to 723 s each on 8 vCPUs (AMD EPYC).", "r²SCAN+rVV10 single point, 2 runs (108 atoms): 177 to 636 s each on 16 vCPUs (AMD EPYC).", "run in the DFT code that needed more memory: 362 s on 8 vCPUs (AMD EPYC).", "rev-vdW-DF2 relaxation (108 atoms): 160 s on 8 vCPUs (AMD EPYC).", "rev-vdW-DF2 single point (108 atoms): 106 s on 16 vCPUs (AMD EPYC).", "vdW-DF2 relaxation (108 atoms): 196 s on 8 vCPUs (AMD EPYC).", "vdW-DF2 single point (108 atoms): 100 s on 16 vCPUs (Intel Xeon)."]}